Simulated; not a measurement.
{"formula": "BiSbO4", "space_group": "C2/c", "property": "Seebeck coefficient against doping and temperature", "of": {"carriers": "electrons"}, "method": {"name": "Boltzmann equation at a constant relaxation time, on r²SCAN's bands with spin–orbit coupling", "program": "The DFT code and BoltzTraP2 26.3.1"}, "notes": ["BoltzTraP2 interpolated the bands from 236 k-points that symmetry leaves distinct, and misses further points near the edges by about 1 meV.", "Each mass is that of one parabolic band with as many electrons and the same conductivity or Seebeck coefficient.", "The values without an axis are for grains of all orientations side by side. In so low a symmetry the axes are the conductivity's principal ones, which are found anew at each doping and temperature.", "While one sign of carrier conducts, the coefficient depends on how the relaxation time changes with energy, and not on its length. The second set of values has scattering in proportion to the density of states, which in doped crystals missed measurements by more, nearly always falling short, and sometimes had the wrong sign.", "The highest power factor is sought among the dopings of 10¹⁷ to 10²¹ per cm³ that give the coefficient the carriers' own sign, and leave the Fermi level within 0.5 eV of the gap.", "Doping only moves the Fermi level in the static crystal's bands, which is crude at 10²¹ per cm³. Phonon drag and polarons are left out, and whether the crystal can be so doped or so heated isn't calculated.", "The remaining notes are on the crystal's structure and ground state.", "With spin–orbit coupling a gap in r²SCAN is usually too narrow, so it needn't be nearer the real one than the gap without."], "caution": "Some of these results are doubtful; see the notes after them.", "values": {"net_doping_per_cm3": [1e+18, 1e+19, 1e+20, 1e+21], "seebeck_coefficient_microvolt_per_K": {"300 K": [-523, -326, -141, -31], "600 K": [-603, -405, -212, -61], "900 K": [-650, -452, -257, -88]}, "seebeck_coefficient_with_scattering_by_density_of_states_microvolt_per_K": {"300 K": [-483, -288, -112, -12], "600 K": [-563, -365, -174, -30], "900 K": [-607, -409, -214, -49]}, "seebeck_coefficient_by_axis_microvolt_per_K": {"best conducting": {"300 K": [-524, -327, -141, -32], "600 K": [-604, -406, -213, -63], "900 K": [-652, -454, -258, -90]}, "second": {"300 K": [-522, -325, -139, -32], "600 K": [-601, -403, -210, -61], "900 K": [-648, -450, -255, -87]}, "third": {"300 K": [-522, -325, -144, -24], "600 K": [-606, -408, -215, -52], "900 K": [-650, -452, -257, -82]}}, "conductivity_over_relaxation_time_1e18_per_ohm_m_s": {"300 K": [0.036, 0.36, 3.5, 27], "600 K": [0.034, 0.34, 3.3, 26], "900 K": [0.031, 0.31, 3.0, 24]}, "conductivity_over_relaxation_time_by_axis_1e18_per_ohm_m_s": {"best conducting": {"300 K": [0.058, 0.58, 5.7, 44], "600 K": [0.054, 0.54, 5.3, 42], "900 K": [0.05, 0.5, 4.9, 40]}, "second": {"300 K": [0.04, 0.4, 3.8, 28], "600 K": [0.036, 0.36, 3.5, 27], "900 K": [0.033, 0.33, 3.2, 25]}, "third": {"300 K": [0.011, 0.11, 1.1, 8.5], "600 K": [0.011, 0.11, 1.0, 8.0], "900 K": [0.0097, 0.097, 0.95, 7.4]}}, "fermi_level_above_the_conduction_band_bottom_eV": {"300 K": [-0.1, -0.03, 0.05, 0.27], "600 K": [-0.24, -0.12, 0.01, 0.26], "900 K": [-0.41, -0.23, -0.04, 0.25]}, "conductivity_mass_in_electron_masses": {"300 K": [0.77, 0.77, 0.8, 1.1], "600 K": [0.84, 0.84, 0.86, 1.1], "900 K": [0.92, 0.92, 0.94, 1.2]}, "seebeck_mass_in_electron_masses": {"300 K": [1.3, 1.3, 1.2, 1.0], "600 K": [1.2, 1.2, 1.1, 1.0], "900 K": [1.1, 1.1, 1.1, 1.0]}, "highest_power_factor_over_relaxation_time_1e10_W_per_m_K2_s": {"300 K": 7.0, "600 K": 16, "900 K": 25}, "doping_at_that_power_factor_per_cm3": {"300 K": 8e+19, "600 K": 2e+20, "900 K": 3e+20}, "seebeck_coefficient_at_that_power_factor_microvolt_per_K": {"300 K": -155, "600 K": -158, "900 K": -162}, "gap_of_these_bands_eV": 3.17}, "structure": {"cell": {"a": 12.056, "b": 4.917, "c": 5.507, "beta": 104.96}, "sites": [["Bi", "4e", 0, 0.2379, 0.25], ["Sb", "4c", 0.25, 0.25, 0], ["O", "8f", 0.0963, 0.0921, 0.9614], ["O", "8f", 0.1879, 0.4599, 0.6828]], "relaxed_in": "r²SCAN", "starting_structure": "a measured one from the Crystallography Open Database"}, "ground_state": {"method": "r²SCAN", "program": "dft", "energy_above_hull_meV_per_atom": 0, "magnetic_order": "none"}, "notes_on_the_results": {"notes": ["The bands have a gap of 3.17 eV, against a gap of 3.36 eV without spin–orbit coupling.", "Within 0.3 eV of their bottom, the conduction bands have minima at a point near k = (0.69, 0, 0.01) (2 valleys). Here k is in the reciprocal axes of the conventional cell. Valleys with a barrier of under 15 meV between them count as one.", "The remaining notes are on the crystal's structure and ground state.", "Without spin–orbit coupling, a wide gap in r²SCAN of an oxide of Bi is typically within about 10% of the measured edge of absorption."], "on_the_method": {"known_error": "In our only tests with gaps over 1 eV in r²SCAN, on three oxides and TiCoSb, whose gaps reach 2.2 eV, it fell short of all 14 measured coefficients, typically by a third."}}, "run_times": {"this_property": ["r²SCAN+SOC single point with band energies, 3 runs (12 atoms, 60 k-points): from 14 s (bands at 61 k-points) to 25 s (bands at 131 k-points) on 16 vCPUs (AMD EPYC), summing to 55 s.", "BoltzTraP2, band interpolation and Boltzmann transport (12 atoms, 10 bands, 236 irreducible k-points): 11 s on 4 vCPUs (AMD EPYC).", "BoltzTraP2, band interpolation and search for valleys (12 atoms, 10 bands, 236 irreducible k-points): 4 s on 4 vCPUs (AMD EPYC).", "Together these used 16 vCPU-minutes."]}}